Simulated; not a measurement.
{"material": "amorphous Ni₆₂N₂₃Mo₁₅", "nominal_atomic_percent": {"Mo": 15.0, "N": 23.0, "Ni": 62.0}, "how_its_cells_were_made": "The learned potential PET-MAD-S 1.6 cooled 6 melts of about 100 atoms (starting temperature 2500 to 2800 K) at 55 to 61 K/ps, with its pressure corrected to DFT's, to 45% of their starting temperature, and then to 300 K in a few ps. VASP, in r²SCAN at one k-point, without spin, then relaxed each glass's atoms and volume at 0 K. Springs keep nitrogen atoms from pairing while a cell is hot, so a real melt might lose that nitrogen as gas. So fast a quench leaves more disorder than a real glass has, and the composition may really crystallise or unmix.", "cell": "Number 4 of 6. One cell's values scatter about the glass's.", "atoms_in_the_cell": {"Mo": 15, "N": 24, "Ni": 63}, "structure": {"method": "A learned potential's quench, relaxed in r²SCAN by VASP.", "cubic_cell_side_angstrom": 10.326, "positions_angstrom": {"Mo": [[2.77, 4.04, 3.35], [7.08, 4.17, 9.8], [1.3, 7.41, 4.14], [0.62, 10.23, 8.07], [7.4, 9.58, 0.55], [6.56, 5.77, 6.41], [7.96, 3.44, 4.89], [1.05, 0.71, 1.72], [9.32, 6.93, 8.69], [3.74, 6.21, 6.45], [6.01, 5.73, 2.6], [4.82, 8.49, 1.2], [2.29, 8.68, 10.27], [9.92, 5.36, 3.08], [5.92, 1.2, 3.13]], "N": [[1.73, 8.61, 8.31], [1.84, 5.75, 3.08], [4.58, 7.02, 2.42], [3.52, 6.2, 8.39], [7.45, 1.85, 6.02], [9.82, 6.8, 4.49], [4.6, 4.37, 2.95], [6.78, 5.02, 4.57], [7.43, 2.38, 3.27], [8.18, 5.89, 2.28], [2.96, 4.73, 5.31], [5.47, 7.32, 5.9], [6.01, 9.94, 1.93], [8.76, 3.37, 0.52], [5.86, 5.17, 0.68], [6.21, 4.64, 8.0], [1.8, 2.62, 2.19], [5.97, 8.63, 9.78], [1.76, 3.1, 9.02], [9.46, 8.95, 8.59], [9.7, 3.67, 3.82], [8.05, 5.89, 9.56], [2.71, 7.58, 5.45], [10.31, 5.9, 7.33]], "Ni": [[5.37, 1.05, 0.78], [5.28, 10.24, 8.98], [0.08, 3.11, 1.34], [10.29, 0.48, 5.55], [7.84, 6.64, 4.05], [5.72, 2.18, 5.48], [2.83, 6.23, 10.13], [4.84, 3.61, 7.28], [9.37, 4.33, 7.18], [9.03, 6.69, 6.2], [9.12, 1.18, 0.61], [5.58, 10.04, 4.94], [0.91, 1.57, 9.75], [4.51, 7.68, 9.05], [5.08, 3.51, 1.36], [9.32, 8.63, 4.48], [1.34, 4.97, 6.33], [9.22, 9.94, 2.47], [3.53, 1.77, 2.13], [7.07, 9.0, 3.2], [3.83, 1.23, 4.43], [9.92, 9.28, 0.1], [1.11, 9.82, 3.93], [5.1, 7.72, 4.07], [4.8, 2.56, 9.45], [1.46, 5.12, 1.4], [1.55, 6.71, 8.1], [8.54, 0.21, 8.78], [3.01, 9.73, 2.5], [8.68, 7.6, 1.61], [7.98, 0.33, 4.87], [0.56, 6.95, 0.3], [6.95, 1.66, 9.41], [2.13, 0.77, 6.17], [9.18, 2.77, 9.12], [0.75, 8.53, 2.0], [5.02, 8.8, 6.9], [6.8, 0.39, 7.06], [3.33, 9.27, 5.01], [2.61, 3.17, 0.35], [0.23, 3.02, 5.31], [2.93, 1.83, 8.28], [8.98, 9.18, 6.79], [6.67, 6.91, 0.01], [7.06, 8.49, 8.27], [9.35, 1.84, 3.28], [3.16, 9.72, 8.06], [9.03, 1.76, 6.95], [4.44, 0.87, 6.81], [9.17, 5.26, 0.66], [2.83, 4.4, 8.27], [7.34, 2.45, 1.41], [4.92, 4.44, 4.83], [1.36, 8.66, 6.32], [2.9, 2.99, 5.91], [0.83, 2.59, 7.49], [1.61, 1.78, 3.94], [7.09, 8.32, 5.68], [0.71, 4.58, 9.46], [4.85, 5.17, 9.42], [7.18, 3.15, 7.4], [2.75, 7.22, 2.06], [3.16, 0.54, 0.05]]}}, "density": {"method": "The volume that VASP's r²SCAN gave after the learned potential's quench.", "known_error": "Against 31 measured amorphous metals it was 3% high on average, and its root-mean-square error in a change was 9%.", "g_per_cm3": 8.25}, "resistivity": {"method": "Calculated by the Kubo–Greenwood formula, in r²SCAN without spin, by our plane-wave PAW DFT code, at 500 eV on a shifted 3×3×3 mesh. The formula's delta function is broadened to a half-width of 0.1 eV at 1/e of its height. The conductivity is averaged over the axes. The structure is VASP's relaxed one, with no thermal motion, so the temperature enters only by the Fermi function. Spin–orbit coupling, localisation beyond the cell, and a real sample's impurities, voids and surfaces are left out.", "known_error": "It narrowly missed our bar on 93 measured amorphous metals with under 40% of Mn, Fe and Co. It was about 10% low on average, and the root-mean-square error of the logarithm was 26% (32% among films), against 53% for one constant. By a split made afterwards, the 71 that are based on transition metals give 21% against 28%, with 83% of clearly different pairs in the right order, where our bar is 85%. All ten that measure over 300 µΩ cm came out at 0.4 to 0.7 of that. Only one of the 93 held nitrogen, and none was a boride or phosphide of an early transition metal.", "at_300_k_microohm_cm": 153.0, "at_other_broadenings_microohm_cm": {"0.05 eV": 155.0, "0.2 eV": 152.0, "0.4 eV": 151.0}, "notes_on_the_results": {"cautions": ["Among the checked alloys that were calculated at 100 to 200 µΩ cm, one constant did as well as this method (22%), so a small difference from another such alloy may not be real."]}}, "density_of_states": {"method": "Our sums over the same levels, in r²SCAN without spin, by our plane-wave PAW DFT code, each broadened by exp(−x²/s²) with s = 0.15 eV, and counting both spins.", "known_error": "It wasn't checked against measurements. A measured Sommerfeld coefficient is larger than the bare one, by the electrons' coupling to vibrations and spins.", "at_the_fermi_level_per_ev_and_atom": 0.84}, "run_times": ["r²SCAN ground state and Kubo–Greenwood sums in our DFT code (102 atoms): 189 s on 16 vCPUs (AMD EPYC)."]}